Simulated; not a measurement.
{"formula": "Mg2Cd2Te3Se", "space_group": "C2", "property": "point defect", "of": {"defect": "Te vacancy", "site": ["Te", "2a", 0, 0.2572, 0]}, "method": {"name": "DD-RSH-CAM supercell at one k-point, with the atoms held where r²SCAN+rVV10 left them after a search in PBEsol, and corrected for its size", "program": "VASP 6.6.1, with our DFT code for the band gap and the permittivities, and pydefect 0.10.1 for the correction", "known_error": "Seven anion vacancies' levels were 0.2 eV from measured ones on average."}, "notes": ["VASP then ran DD-RSH-CAM on four of the defect's structures and on the perfect cell, with the atoms held. Those are the states that were stable in r²SCAN or might become so, and the hybrid hasn't tested any other charge. The valence-band top is the perfect cell's highest level, moved by r²SCAN's step from its k-point to the true top, and the gap of 2.9 eV is DD-RSH-CAM's by our DFT code. These values leave out spin–orbit coupling, which narrows the ground state's gap by 0.20 eV. DD-RSH-CAM's share of exact exchange falls from 100% at short range to 17% at long range, which is the inverse of the crystal's electronic permittivity, and is half way between at 0.4 Å.", "The remaining notes are on the crystal's structure and ground state.", "The gap in r²SCAN+rVV10 is typically 20 to 30% too narrow, by our tests.", "With spin–orbit coupling a gap in r²SCAN+rVV10 is usually too narrow, so it needn't be nearer the real one than the gap without."], "caution": "Some of these results are doubtful; see the notes after them.", "structure": {"cell": {"a": 14.217, "b": 6.359, "c": 6.354, "beta": 116.51}, "sites": [["Mg", "4c", 0.1182, 0, 0.3837], ["Cd", "4c", 0.1219, 0.5252, 0.8632], ["Te", "2a", 0, 0.2572, 0], ["Te", "4c", 0.2498, 0.2652, 0.7406], ["Se", "2b", 0, 0.77, 0.5]], "relaxed_in": "r²SCAN+rVV10", "starting_structure": "a calculated one from the Open Quantum Materials Database"}, "values": {"host_band_gap_eV": 2.88, "stable_charges": [2, 0], "further_charges_may_be_stable": true, "transition_levels": [{"charges": "+2/0", "above_valence_band_eV": 1.6, "below_conduction_band_eV": 1.27}]}, "ground_state": {"method": "r²SCAN+rVV10", "program": "our DFT code", "energy_above_hull_meV_per_atom": 42, "magnetic_order": "none"}, "notes_on_the_results": {"notes": ["Charges from +2 to 0 were calculated, in a supercell of 48 atoms whose images lie 11.9 Å apart. There, at one mean-value k-point, away from Γ, VASP relaxed eight defect structures with PBEsol, and then, with r²SCAN+rVV10, the best at each charge that the defect held. A relaxation stops, often at its first step in the second functional, once it is predicted to gain under 4 meV more in the first or 8 meV in the second, and that gain is counted. One that runs out of steps may have up to 50 meV left. The size correction (after Kumagai and Oba) uses a static permittivity of 8.5 to 8.6 by axis. Of two sites it is on the one that is lowest at a charge of +2, by 0.20 eV in PBEsol. Its other charges were started only there, and on another site its levels may differ.", "As the Fermi level rises through the gap, the defect's charge seems to go from +2 to 0. (+2/0) lies 1.60 eV above the valence-band top and 1.27 eV below the conduction-band bottom. It takes more than one electron at once (negative U), and there the charge +1 lies 0.46 eV higher. No negative state was found to be stable in the gap.", "Counting from the valence-band top, the study from r²SCAN+rVV10's energies, in HSE06's gap of 2.3 eV, has (+2/0) at 1.11 eV. That puts (+2/0) 1.22 eV below HSE06's conduction-band bottom.", "At a charge of +2, its 2 nearest Mg (at first 2.79 Å away) move about 0.7 Å outwards, and its 2 nearest Cd (at first 2.83 Å away) move about 0.7 Å outwards. At a charge of 0, its 2 nearest Mg (at first 2.79 Å away) move about 0.45 Å outwards, and its 2 nearest Cd (at first 2.83 Å away) move about 0.8 Å inwards.", "No run was made at a negative charge, since the search stops where PBEsol shows no level of the defect's own for more electrons, so such a state isn't ruled out.", "The study in r²SCAN has these doubts, which the hybrid hasn't tested. A separate search, for the crystal's doping limits, found this defect lower, with a formation energy at the valence-band top of 4.13 eV at a charge of −1 and 6.34 eV at −2, though perhaps on another site. So a stable charge or a level may be missing or wrong here."]}, "run_times": {"this_property": ["Our DFT code, r²SCAN DFPT permittivity and Born charges with their ground state (8 atoms, 60 k-points, 7×7×7 k-mesh for the density and further k-points of its own for the field's response): 2.3 min on 16 vCPUs (AMD EPYC).", "Our DFT code, RPA@r²SCAN dielectric matrix at one q-point with its ground state (8 atoms, 4 k-points, 1,072 empty bands, 150 eV screening cutoff): 30 s on 16 vCPUs (AMD EPYC).", "Our DFT code, DD-RSH-CAM single point (8 atoms, 32 k-points): 69 s on 16 vCPUs (AMD EPYC).", "Our DFT code, r²SCAN single point, 2 runs (8 atoms): 16 s (32 k-points) and 25 s (147 k-points) on 4 vCPUs (Intel Xeon).", "Our DFT code, r²SCAN single point with band energies, 2 runs (8 atoms, 32 k-points): 8 s (bands at 5 k-points) and 28 s (bands at 85 k-points) on 4 vCPUs (Intel Xeon 6975P-C).", "Our DFT code, HSE06 single point (8 atoms, 32 k-points): 58 s on 16 vCPUs (AMD EPYC).", "Our DFT code, r²SCAN single point with band energies (8 atoms, 75 k-points, bands at 4 k-points): 17 s on 4 vCPUs (AMD EPYC).", "Our DFT code, r²SCAN DFPT Γ-point phonons, permittivity and Born charges with their ground state (8 atoms, 60 k-points, 6×6×6 k-mesh for the density and further k-points of its own for the field's response): 1.8 min on 16 vCPUs (AMD EPYC).", "pydefect, finite-size charge corrections, 13 runs: 2 to 3 s each on 4 vCPUs (AMD EPYC), summing to 34 s.", "Its runs, timed or not, include those on the perfect crystal, and the semilocal search for the defect's structures."]}}